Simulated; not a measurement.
{"formula": "BaSrAuGe2Si", "space_group": "Fmmm", "property": "Mössbauer parameters", "of": {"nucleus": "197Au"}, "method": {"name": "r²SCAN", "program": "dft", "known_error": "Those of linear gold(I) were 11 to 38% too small, and those of square-planar gold(III) up to 1.9 mm/s off, most of all where the measured one is near zero."}, "notes": ["Spin–orbit coupling is left out, which can move the gradients at and beside Au. In our tests it moved some heavy elements' by next to nothing, and Bi's in Bi₂Se₃ by over half.", "The line was fitted to shifts from −1.47 to +2.45 mm/s, so one outside that range may be further off."], "structure": {"cell": {"a": 8.616, "b": 9.656, "c": 14.977}, "sites": [["Ba", "8f", 0.25, 0.25, 0.25], ["Sr", "8h", 0, 0.2483, 0], ["Au", "8i", 0, 0, 0.3295], ["Ge", "16n", 0.2454, 0, 0.0823], ["Si", "8i", 0, 0, 0.1631]], "relaxed_in": "r²SCAN", "starting_structure": "a calculated one from the Open Quantum Materials Database"}, "values": {"sites": {"Au": {"isomer_shift_mm_per_s": null, "quadrupole_splitting_mm_per_s": 3.86, "Vzz_1e21_V_per_m2": 36.1, "asymmetry": 0.22, "Vzz_axis": "along b"}}}, "ground_state": {"method": "r²SCAN", "program": "dft", "energy_above_hull_meV_per_atom": 31, "magnetic_order": "none"}, "notes_on_the_results": {"notes": ["The parameters are for atoms at rest. Velocities are for the γ ray of 77.3 keV. The splitting has the sign of eQVzz, for the ground level's tabulated quadrupole moment Q of +547 mb (Stone, IAEA, INDC(NDS)-0833, 2021).", "At Au the isomer shift comes out as +3.58 mm/s.", "By Löwdin's projections in the DFT code, Au's d orbitals hold 9.60 electrons, and dxy + dx²−y² − (dxz + dyz)/2 − dz² is −0.05, with z along the axis of Vzz. These counts move charge from anions to cations, so they compare only between sites with like neighbours, and to about 0.03 electron. A positive imbalance makes Vzz more positive, but uneven p orbitals, which aren't counted, often outweigh it.", "The isomer shift is against a source in Pt, from the density at the nucleus by a straight line that is fitted to the measured shifts of 12 sites. It misses those by nearly a fifth of their range, so the shift isn't given as a value."]}, "run_times": {"this_property": ["r²SCAN single point with electric field gradients (12 atoms, 600 k-points): 2.3 min on 4 vCPUs (Intel Xeon).", "r²SCAN single point with electric field gradients on a coarser k-mesh as a check (12 atoms, 288 k-points): 43 s on 4 vCPUs (Intel Xeon).", "r²SCAN single point (12 atoms, 288 k-points): 16 s on 16 vCPUs (AMD EPYC).", "Together these used 16 vCPU-minutes."]}}